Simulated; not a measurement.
{"formula": "La2SnTe5", "space_group": "Pbam", "property": "Mössbauer parameters", "of": {"nucleus": "119Sn"}, "method": {"name": "r²SCAN+rVV10", "program": "dft", "known_error": "In our tests its isomer shifts missed 27 measured ones by 0.12 mm/s on average, and its splittings were typically a quarter off, and too large for tin(II)."}, "notes": ["The parameters are for atoms at rest. Velocities are for the γ ray of 23.87 keV. The splitting has the sign of eQVzz, for the excited level's tabulated quadrupole moment Q of −132 mb (Stone, IAEA, INDC(NDS)-0833, 2021).", "The isomer shift is against CaSnO₃ or SnO₂, from the density at the nucleus by a straight line that is fitted to the measured shifts of 27 sites. How well it ranks similar crystals hasn't been tested.", "Spin–orbit coupling is left out, which can move the gradients at and beside Sn and Te. In our tests it moved some heavy elements' by next to nothing, and Bi's in Bi₂Se₃ by over half."], "caution": "Some of these results are doubtful; see the notes after them.", "structure": {"cell": {"a": 8.657, "b": 12.814, "c": 4.543}, "sites": [["La", "4g", 0.0763, 0.3277, 0], ["Sn", "2b", 0, 0, 0.5], ["Te", "2d", 0, 0.5, 0.5], ["Te", "4g", 0.2035, 0.0644, 0], ["Te", "4h", 0.146, 0.7909, 0.5]], "relaxed_in": "r²SCAN+rVV10", "starting_structure": "a guess, made by putting other elements into another crystal's structure, and relaxing or resizing it with learned potentials"}, "values": {"sites": {"Sn": {"isomer_shift_mm_per_s": 2.4, "quadrupole_splitting_mm_per_s": 0.02}}}, "ground_state": {"method": "r²SCAN+rVV10", "program": "dft", "energy_above_hull_meV_per_atom": 43, "magnetic_order": "none"}, "notes_on_the_results": {"notes": ["At Sn, a coarser mesh of k-points changes the quadrupole splitting by 0.01 mm/s.", "So its gradient, in 10²¹ V/m², isn't given as a value: Vzz = −0.24 at 46° to its shortest bond (to Te) and η = 0.26.", "By Löwdin's projections, Sn's valence shell holds 1.57 s and 2.21 p electrons, of which the p orbital along the axis of Vzz holds 0.74 electrons, and the two across it 0.74 each on average. These counts move charge from anions to cations, so they compare only between sites with like neighbours, and to about 0.03 electron. In our tests an imbalance of under 0.2 electron followed the gradient poorly. In a few test crystals an s electron was worth about +3.6 mm/s of shift, and a p electron −0.4."]}, "run_times": {"this_property": ["r²SCAN+rVV10 single point with electric field gradients, 2 runs (16 atoms): 20 s (180 k-points) and 24 s (384 k-points) on 16 vCPUs (AMD EPYC).", "r²SCAN+rVV10 single point (16 atoms, 180 k-points): 32 s on 16 vCPUs (AMD EPYC).", "Together these used 20 vCPU-minutes."]}}